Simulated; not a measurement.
{"formula": "HfS3", "space_group": "Cmcm", "property": "orbital make-up of the electronic states", "method": {"name": "r²SCAN+rVV10, with Löwdin's projections of the states", "program": "our DFT code", "known_error": "In our tests on 61 crystals, our DFT code and VASP agreed within 0.05 eV on a centre and 1 point on a share nine times in ten, but another choice of orbitals often changes a share by 10 to 60% of itself, and typically moves a centre by 0.1 eV, or by 0.3 for an early metal's d and 0.7 for a metal's p."}, "notes": ["Our DFT code projects the states on free atoms' orbitals, made orthogonal by Löwdin's method, and our own script averages over energy, so counts and shares are approximate.", "A shell's centre is the mean energy of the middle 80% of its filled states, over all its element's atoms, and its marks are the means around their 10% and 90% points. Its count includes its share of the bonds, so a formally empty shell has one too.", "Energies are from the valence-band top, and states are counted down to −17 eV. A shell may have gaps between its marks, so its centre is a mean and needn't be a level. Weight in a distant band can pull a mark far out, and the centre too.", "The shares of the highest filled and the lowest empty state are means over any states that are degenerate with them. Those within 0.3 eV can differ, since a flatter band nearby can outweigh that state.", "The rest of the states lies in shells that aren't named, such as most elements' outer s, or in no orbital, as between the atoms. Most metals' empty p shells aren't projected on, so their neighbours' counts and shares take in part of that weight.", "These states are calculated without spin–orbit coupling, which would split Hf 5d.", "The remaining notes are on the crystal's structure and ground state.", "The gap in r²SCAN+rVV10 is typically 20 to 30% too narrow, by our tests."], "caution": "The crystal's structure or ground state is in some doubt; see the notes after the results.", "values": {"filled_shells": {"Hf 5d": {"electrons_per_atom": 2.7, "centre_eV": null, "lower_mark_eV": null, "upper_mark_eV": -0.9}, "S 3p": {"electrons_per_atom": 4.4, "centre_eV": -3.08, "lower_mark_eV": -5.9, "upper_mark_eV": -0.9}}, "shares_within_0.3_eV_of_the_valence_band_top_percent": {"S 3p": 84, "Hf 5d": 13, "the rest": 3}, "shares_within_0.3_eV_of_the_conduction_band_bottom_percent": {"Hf 5d": 67, "S 3p": 17, "the rest": 16}, "shares_of_the_highest_filled_state_percent": {"S 3p": 82, "Hf 5d": 15, "the rest": 2}, "shares_of_the_lowest_empty_state_percent": {"Hf 5d": 73, "S 3p": 11, "the rest": 16}}, "structure": {"cell": {"a": 5.1, "b": 18.193, "c": 3.596}, "sites": [["Hf", "4c", 0, 0.1742, 0.25], ["S", "4c", 0, 0.7239, 0.25], ["S", "8g", 0.2042, 0.9111, 0.25]], "relaxed_in": "r²SCAN+rVV10", "starting_structure": "a calculated one from the Alexandria database"}, "ground_state": {"method": "r²SCAN+rVV10", "program": "our DFT code", "energy_above_hull_meV_per_atom": 8, "magnetic_order": "none"}, "notes_on_the_results": {"notes": ["Part of Hf 5d lies far down, among the s bands, which pull its lower mark down to −12.2 eV, and can pull its centre too, which comes out at −3.82 eV, so neither is given as a value.", "The remaining notes are on the crystal's structure and ground state.", "The crystal lies 8 meV per atom above another structure of this formula, one from the Materials Project in space group P2_1/m."]}, "run_times": {"this_property": ["Our DFT code, r²SCAN+rVV10 single point with density of states (8 atoms, 175 k-points, 1,936-point k-mesh for the density of states): 15 s on 16 vCPUs (AMD EPYC)."]}}